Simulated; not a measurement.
{"formula": "C2H6NiO6", "space_group": "P2_1/c", "property": "lattice thermal conductivity", "of": {"temperature_K": 300}, "method": {"name": "the phonons' Boltzmann equation with three-phonon, four-phonon and isotope scattering but none by spins, and wave-like tunnelling between branches, on forces from r²SCAN+U+rVV10", "program": "The DFT code, phono3py 4.13 and FourPhonon 1.3, with our own scripts for the force constants", "known_error": "In our tests near 300 K, some in PBEsol, crystals that were too anharmonic for this method or had imaginary modes came out at 0.3 to 4 times the measured value."}, "notes": ["The crystal is taken as perfectly ordered, and any mixing of its elements on one kind of site, as in a solid solution, would usually lower the conductivity, and greatly if their masses differ widely.", "The forces are those of the antiferromagnetic state that was calculated, at 0 K. Heat that the spins carry is left out, and so is their scattering of phonons. That scattering would lower the lattice's part, above all where the spins are disordered. In our test at 300 K, MnF₂, MnO and MnTe, and NiO and Fe₂O₃ with a U, came out at 0.7 to 1.4 times their measured conductivities, but Cr₂O₃ at 3.4 times.", "An element's sites are numbered in the order in which the structure lists them.", "Wavevectors q are in the reciprocal axes of the conventional cell.", "The remaining notes are on the crystal's structure and ground state.", "In our tests on oxides of divalent Mn or Ni, the gap in r²SCAN with a U was mostly too narrow, by up to 1.8 eV.", "r²SCAN+U+rVV10 can choose the wrong magnetic order, or give one to a crystal that really has none."], "caution": "Some of these results are doubtful; see the notes after them.", "structure": {"cell": {"a": 8.487, "b": 6.891, "c": 9.249, "beta": 98.14}, "sites": [["Ni", "2a", 0, 0, 0], ["Ni", "2d", 0.5, 0, 0.5], ["H", "4e", 0.032, 0.1596, 0.2698], ["H", "4e", 0.1732, 0.0361, 0.6189], ["H", "4e", 0.2023, 0.1054, 0.2325], ["H", "4e", 0.2607, 0.6108, 0.4444], ["H", "4e", 0.286, 0.1112, 0.982], ["H", "4e", 0.4076, 0.7284, 0.7368], ["C", "4e", 0.174, 0.6082, 0.0683], ["C", "4e", 0.4755, 0.2124, 0.2192], ["O", "4e", 0.063, 0.7227, 0.0868], ["O", "4e", 0.0928, 0.1333, 0.1888], ["O", "4e", 0.2159, 0.0196, 0.922], ["O", "4e", 0.2863, 0.6495, -0.003], ["O", "4e", 0.4075, 0.0996, 0.2972], ["O", "4e", 0.4154, 0.2376, 0.5922]], "relaxed_in": "r²SCAN+U+rVV10 (U = 2.4 eV on Ni)", "starting_structure": "a calculated one from the Materials Project"}, "values": {"conductivity_W_per_m_K": null}, "ground_state": {"method": "r²SCAN+U+rVV10", "program": "dft", "energy_above_hull_meV_per_atom": 80, "magnetic_order": "antiferromagnetic"}, "notes_on_the_results": {"notes": ["The conductivity isn't settled, since the calculation gives its phonons a mean width of 52.8% of their frequencies, counting none as over 100%, which is too wide for the method, whose limit is 8%. That width may be the method's error, since the crystal has stiff bonds, with phonons up to 3491 cm⁻¹, and where such bonds swing, as in a molecular ion, this method can overstate four-phonon scattering. Without four-phonon scattering, whose calculated rates are unsure once they are so high, the mean width would be 3.6%. The fitted force constants give no imaginary phonon.", "The solution itself came to 1.31 W/(m K), as a mean over directions. That and the figures below may be far off, and count as no values. In our tests, crystals that were too anharmonic mostly came out at 0.4 to 0.9 times their measured conductivities, but CuI at 4 times. The force constants were fitted to the forces in 70 randomly displaced supercells, with Born charges found by perturbation theory with PBEsol+U, on the crystal as relaxed in that, with a U of 6.2 eV on Ni.", "By direction, the solution came to 1.58 W/(m K) along a, 1.34 along b and 1.00 along c.", "The heat capacity is 2.29 MJ/(m³ K). In displacements as large as classical thermal motion's, the cubic forces are 16% of the harmonic ones. The strongest bonds set that figure, which says little of a loosely held atom. Over all the modes, most of which carry little heat, the phonons' widths are on average 52.8% of their frequencies, and would be 3.6% without four-phonon scattering. Four-phonon collisions make 64% of the scattering of those that carry the heat.", "Half of the heat is carried by phonons below 36 cm⁻¹, and nine tenths below 114, in a spectrum that reaches 3491 and whose widest gap runs from 1690 to 3029. Half is carried by free paths of over 6.4 nm, in modes that hold 0.21% of the heat capacity. Half is carried by phonons that are faster than 2.8 km/s, and half by those that live longer than 2.3 ps. These medians follow whichever modes still carry the heat, so more scattering can raise them.", "By frequency, in steps of 50 cm⁻¹ from zero, the shares of the heat are 78, 11, 2, 1, 1, 1 and 2%, with 4% above 350. By branch, counted from the lowest at each wavevector, the first 6 carry 29, 42, 13, 2, 0 and 1%, and the other 174 together 12%.", "These are the 8 modes with the largest shares of the heat on this mesh of 75 wavevectors, each with its number of equivalent wavevectors, its frequency, speed and lifetime, and their joint share: branch 2 at q = (1/5, 0, 0), ×2, 22 cm⁻¹, 2.8 km/s, 11 ps, 12.8%; branch 1 at q = (1/5, 0, 0), ×2, 22 cm⁻¹, 2.8 km/s, 10 ps, 12.0%; branch 2 at q = (0, 1/5, 0), ×2, 31 cm⁻¹, 3.0 km/s, 6.1 ps, 10.9%; branch 3 at q = (1/5, 0, 0), ×2, 39 cm⁻¹, 4.8 km/s, 3.1 ps, 10.3%; branch 2 at q = (1/5, 1/5, 0), ×4, 36 cm⁻¹, 2.8 km/s, 2.4 ps, 6.1%; branch 1 at q = (0, 0, 1/3), ×2, 33 cm⁻¹, 2.8 km/s, 1.6 ps, 3.4%; branch 1 at q = (1/5, 0, −1/3), ×2, 36 cm⁻¹, 2.6 km/s, 2.0 ps, 3.0%; branch 1 at q = (2/5, 0, 0), ×2, 42 cm⁻¹, 2.3 km/s, 3.8 ps, 2.6%. The modes nearest Γ also stand for the longer waves that the mesh misses, so their shares, and those of the lowest frequencies, depend on the mesh. The four-phonon rates are sampled at random, so the lifetime and share of a mode that is scattered mostly that way can be far off.", "It would be 71% higher without four-phonon scattering, the same with one isotope of each element, and the same by relaxation times. Tunnelling between modes gives 86% of it, or 1.1 W/(m K), which is left out of the shares of the heat above. Our own correction for the longest sound waves, which phono3py's mesh samples poorly, gives 3% of the conductivity. In grains of 100 nm, whose walls scatter every phonon, it is 1.29 W/(m K), or 98% as much. That includes 1.1 W/(m K) of tunnelling, which was calculated again with the walls' scattering added to the modes' widths. Of the heat in those grains, tunnelling aside, half is carried below 37 cm⁻¹ and nine tenths below 159, and the lowest three branches carry 82%. With tunnelling, the conductivity within such a grain is 1.53 W/(m K) along a, 1.32 along b and 1.00 along c. Tunnelling isn't calculated again for the mean values without four-phonon scattering and with one isotope of each element, but is held at 1.1 W/(m K).", "By the fitted force constants, the lowest optical mode at Γ is 67 cm⁻¹, moving the atoms mostly along b, with 52% of its kinetic energy on O (17% on O2 and 13% on O1) and 36% on Ni (29% on Ni1); and the lowest mode of the waves that double the cell, at q = (0, 0, 1/2), is 46 cm⁻¹, with 55% of its kinetic energy on O (12% on O2 and 11% on O1), 30% on Ni (20% on Ni1 and 11% on Ni2) and 12% on C. A mode can be low because its atoms are heavy, so these shares needn't show which atom is held most loosely.", "At 300 K its phonons are strongly damped. Heat then also shifts their frequencies, which is left out, and can change the value by a third or more. The widths and the four-phonon share may be too high, and the conductivity too low, since the crystal has stiff bonds, with phonons up to 3491 cm⁻¹, and where such bonds swing, as in a molecular ion, this method can overstate four-phonon scattering. Hydrogen's zero-point motion is large, and its effect on the force constants is left out. In our test, r²SCAN gave LiH 1.5 times its measured conductivity, and NaH 3 times a pressed pellet's.", "A separate calculation of its harmonic spectrum, by frozen waves, found no imaginary mode at its own wavevectors.", "The remaining notes are on the crystal's structure and ground state.", "In rougher runs, whose k-points may differ, another magnetic order lies only 1.8 meV per Ni above the one that is given, and has a gap in r²SCAN+U+rVV10 that is about 0.3 eV narrower."]}, "run_times": {"this_property": ["Drawing of randomly displaced supercells: 13 s on 4 vCPUs (AMD EPYC).", "r²SCAN+U+rVV10 single point, 74 runs (spin-polarised): from 22 s (180 atoms, 4 k-points) to 4.4 min (300 atoms, 4 k-points) on 16 vCPUs, summing to 1.9 h.", "PBEsol+U single point, 2 runs (60 atoms, spin-polarised): 18 s (24 k-points) and 33 s (72 k-points) on 16 vCPUs (Intel Xeon).", "PBEsol+U relaxation (60 atoms, 24 k-points, spin-polarised, 8 steps): 54 s on 16 vCPUs (Intel Xeon).", "PBEsol+U single point with band energies, 2 runs (60 atoms, 72 k-points, spin-polarised): 46 s (bands at 45 k-points) and 1.9 min (bands at 95 k-points) on 16 vCPUs.", "PBEsol+U DFPT permittivity and Born charges with their ground state (60 atoms, 16 k-points, further k-points of its own for the field's response, spin-polarised): 2.8 min on 16 vCPUs (Intel Xeon).", "phono3py and FourPhonon, phonon Boltzmann transport with three-phonon scattering and randomly sampled four-phonon processes, after a fit of force constants to given forces (60 atoms, 75 three-phonon q-points): 28 min on 32 vCPUs (AMD EPYC).", "Together these used 47 vCPU-hours."]}}